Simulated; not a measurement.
{"material": "amorphous Si₆₃B₁₉P₁₀La₈ oxide", "nominal_atomic_percent": {"B": 6.52, "La": 2.74, "O": 65.69, "P": 3.43, "Si": 21.61}, "how_its_cells_were_made": "The learned potential PET-MAD-S 1.6 cooled 6 melts of about 98 atoms (starting temperature 4000 to 4400 K) at 110 to 120 K/ps, with its pressure corrected to DFT's, to 45% of their starting temperature, and then to 300 K in a few ps. VASP, in r²SCAN+rVV10 without spin, then relaxed each glass's atoms and volume at 0 K. Springs kept the hot anions from pairing. So fast a quench leaves more disorder than a real glass has, and the composition may really crystallise or unmix.", "caution": "Some of these results are doubtful; see the notes after them.", "cells": 6, "density": {"method": "The volume that VASP's r²SCAN+rVV10 gave after the learned potential's quench.", "known_error": "It was 4% from the measured density (root mean square) in 45 oxide glasses and dense films.", "g_per_cm3": 2.54}, "thermal_conductivity": {"method": "Calculated by the harmonic theory of Allen and Feldman, in r²SCAN+rVV10 without spin, by our plane-wave PAW DFT code. That relaxed each cell's atoms again at its volume, to 0.003 eV/Å, and found its force constants by perturbation theory, at 500 eV and Γ. They were interpolated to 4×4×4 wavevectors, with the long-ranged forces of the Born charges. A mode's diffusivity sums its couplings to the others by the heat flux, and we gave that sum's delta function a Gaussian's standard deviation of 1.5 to 1.6 meV, which is four spacings of the lower half of the modes. The modes have Bose–Einstein statistics, and the structure is frozen at every temperature. Anharmonicity, the long free paths of sound waves, any electrons' heat and a film's interfaces are left out.", "known_error": "It usually reads low, and it failed its check on films. For about 55 bulk oxide glasses at room temperature, it gave a median 0.8 of the measured value, and 0.65 to 1.1 for eight in ten. About a quarter of those were measured as diffusivities, which we multiplied by our own heat capacities. For 19 oxide and nitride films the median was 0.8 too, but that range was 0.5 to 1.6, and it predicted the changes between one laboratory's films no better than assuming none. In–Zn and In–Ga–Zn oxides read 0.45 to 0.75, and no oxide of Hf or Zr could be checked. Other temperatures are nearly unchecked, and the cold values can be much lower still, as Si₃N₄'s was at 100 K.", "numerical_tests": "In tests on three to fourteen oxide cells each, other k-points, a higher cutoff or HSE06 moved the value at 300 K by under 2%. Twice the atoms moved Al₂O₃'s by 2%, and SiO₂'s by −1 ± 8%. VASP's force constants, with our own sum, agreed within 3% in two cells.", "cautions": ["Some of these results are doubtful; see the notes after them."], "at_300_k_w_per_m_k": 0.702, "its_standard_error_over_the_cells": 0.006, "by_cell_at_300_k_w_per_m_k": {"1": 0.72, "2": 0.713, "3": 0.711, "4": 0.68, "5": 0.696, "6": 0.694}, "thermal_diffusivity_at_300_k_mm2_per_s": 0.417, "by_temperature_w_per_m_k": {"100 K": 0.368, "150 K": 0.494, "200 K": 0.584, "250 K": 0.651, "300 K": 0.702, "400 K": 0.776, "500 K": 0.824, "600 K": 0.856}, "notes_on_the_results": {"cautions": ["In cell 3, some interpolated modes away from Γ are imaginary, and are left out."]}}, "minimum_thermal_conductivity": {"method": "Cahill and Pohl's formula, for comparison, with the speeds of sound from Voigt's averages of VASP's r²SCAN+rVV10 elastic constants. For those a learned potential proposed how the ions follow a strain.", "known_error": "For about 75 oxides and nitrides, the value at 300 K was a median 1.0 times the measured one, and 0.7 to 1.6 for eight in ten. Such cells' Young's moduli average about a fifth under the measured ones, so the speeds are probably a tenth low.", "longitudinal_and_transverse_speeds_km_per_s": [4.77, 2.84], "at_300_k_w_per_m_k": 0.89, "at_high_temperature_w_per_m_k": 0.98}, "thermodynamics": {"method": "Our harmonic sums over the same r²SCAN+rVV10 modes of our DFT code, at constant volume.", "known_error": "They weren't checked against measurements. They leave out anharmonicity, expansion, the glass transition and the configurational entropy.", "heat_capacity_j_per_g_k": {"100 K": 0.257, "150 K": 0.386, "200 K": 0.496, "250 K": 0.588, "300 K": 0.666, "400 K": 0.788, "500 K": 0.873, "600 K": 0.933}, "vibrational_entropy_at_300_k_j_per_k_and_mole_of_atoms": 15.1, "zero_point_energy_mev_per_atom": 105.0}, "vibrations": {"method": "Our sums over the same harmonic r²SCAN+rVV10 modes and Allen–Feldman diffusivities of our DFT code, with the cells pooled. A participation ratio is 1 where all atoms share a mode's energy equally.", "known_error": "They weren't checked against measurements. In four cells of various glasses, VASP's wavenumbers agreed within about 5 cm⁻¹ (root mean square). So small a cell describes the lowest band poorly, and overstates a localised mode's participation ratio.", "columns": ["per cent of the modes", "their mean diffusivity in mm²/s", "per cent of the conductivity at 300 K", "their mean participation ratio at Γ", "per cent of the infrared intensity at Γ, by the Born charges of every cell"], "by_wavenumber_per_cm": {"0 to 100": [8.2, 0.727, 24.1, 0.33, 0.2], "100 to 200": [11.9, 0.543, 25.2, 0.42, 0.8], "200 to 300": [10.7, 0.445, 17.2, 0.43, 1.3], "300 to 400": [11.5, 0.373, 13.8, 0.44, 3.7], "400 to 500": [11.1, 0.283, 8.9, 0.42, 8.1], "500 to 600": [6.5, 0.2, 3.1, 0.33, 3.4], "600 to 700": [5.5, 0.242, 2.5, 0.27, 2.9], "700 to 800": [5.6, 0.26, 2.2, 0.29, 3.8], "800 to 900": [4.6, 0.125, 0.7, 0.18, 4.3], "900 to 1000": [4.4, 0.088, 0.3, 0.11, 11.9], "1000 to 1100": [7.3, 0.175, 0.8, 0.18, 28.1], "1100 to 1200": [6.5, 0.246, 0.8, 0.19, 13.3], "1200 to 1300": [2.8, 0.175, 0.2, 0.11, 5.7], "1300 to 1400": [1.8, 0.143, 0.1, 0.07, 6.6], "1400 to 1500": [1.3, 0.149, 0.0, 0.04, 4.6], "1500 to 1600": [0.1, 0.25, 0.0, 0.04, 0.8], "2000 to 2100": [0.1, 0.012, 0.0, 0.02, 0.5]}}, "dielectric_response": {"method": "Perturbation theory in r²SCAN+rVV10 by our DFT code, on a shifted 2×2×2 mesh, with the ions' part from the harmonic modes at Γ. One soft mode can dominate that part in a cell, so these are medians over every cell.", "known_error": "These weren't themselves checked against measurements. In 356 oxide cells both constants were a median 2% above those of a method in VASP, whose static constant erred by about 25% against measured oxides. That one was 1.6 to 1.8 times too high for five of nine films with much La or Zr, and only 0.4 to 0.6 of the four highest measured constants, those of Nb₂O₅, SrTa₂O₆, LaLuO₃ and a bismuth borate.", "electronic_dielectric_constant": 2.3, "static_dielectric_constant": 4.68, "mean_born_charges_e": {"B": 2.31, "La": 3.8, "O": -1.63, "P": 3.48, "Si": 3.24}}, "notes_on_the_results": {"caution": ["In these cells, as last relaxed in r²SCAN+rVV10 by our DFT code, boron has only two neighbours within 2 Å at 2 of 38 sites. The learned potential's fast quench often leaves such atoms, which a real glass needn't have. In r²SCAN+rVV10, cells with them typically have a harmonic mode at 1,800 to 2,100 cm⁻¹, which cells without them lack."]}, "run_times": ["r²SCAN+rVV10 relaxation, perturbation theory with a field and Allen–Feldman sums in our DFT code, 6 runs (96 to 102 atoms): 366 to 459 s each on 16 vCPUs (AMD EPYC)."]}